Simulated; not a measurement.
{"formula": "SrAg2S2", "space_group": "I4_1/amd", "property": "band gap under pressure", "method": {"name": "r²SCAN, from cells of slightly less and more volume with the shape and atoms relaxed, at 0 K", "program": "dft", "known_error": "In our tests of r²SCAN on nine mostly stiff crystals without moments, the gap's dE/d ln V was on average 1.0 eV from the measured one and its dE/dP 7 meV per GPa, though a soft crystal's error per GPa can be many times that."}, "notes": ["The remaining notes are on the crystal's structure and ground state.", "r²SCAN puts Cu's and Ag's filled d levels too high, so such a compound's gap is typically 0.6 to 1.1 eV too narrow, and can close."], "caution": "Some of these results are doubtful; see the notes after them.", "structure": {"origin_choice": 2, "cell": {"a": 6.1, "c": 12.837}, "sites": [["Ag", "8c", 0, 0, 0], ["Sr", "4b", 0, 0.25, 0.375], ["S", "8e", 0, 0.25, 0.1432]], "relaxed_in": "r²SCAN", "starting_structure": "a calculated one, made by putting other elements into a structure from the Materials Project or the Crystallography Open Database and relaxing it with the learned potential PET-OMat"}, "values": {"gap_slope_with_pressure_meV_per_GPa": null, "gap_slope_with_log_volume_eV": null, "least_direct_gap_slope_with_log_volume_eV": null, "hydrostatic_bulk_modulus_GPa": 40.6}, "ground_state": {"method": "r²SCAN", "program": "dft", "energy_above_hull_meV_per_atom": 5, "band_gap_eV": 2.49, "magnetic_order": "none"}, "notes_on_the_results": {"notes": ["With 2% less and more volume (steps of 0.02 in ln V), and the shape and atoms relaxed, the pressure changes by +0.85 and −0.77 GPa, which is a bulk modulus of 40.6 GPa. Each 1% of volume changes a by 0.45% and c by 0.09%.", "The r²SCAN gap changes by −51 meV when squeezed and by +24 meV when stretched. Those make no single slope. The squeezed side alone gives a dE/d ln V of 2.53 eV and the stretched side 1.20, and neither counts as a result.", "The least direct gap changes by −51 meV when squeezed and by +24 meV when stretched. Those make no single slope. The squeezed side alone gives a dE/d ln V of 2.53 eV and the stretched side 1.20, and neither counts as a result."]}, "run_times": {"this_property": ["r²SCAN relaxation in a fixed cell, 5 runs (10 atoms, 144 k-points): from 11 s (1 step) to 22 s (3 steps) on 4 vCPUs (AMD EPYC), summing to 84 s.", "r²SCAN single point with band energies, 3 runs (10 atoms, 36 k-points, bands at 31 k-points): 11 to 13 s each on 4 vCPUs (AMD EPYC), summing to 36 s.", "Together these used 8.0 vCPU-minutes."]}}